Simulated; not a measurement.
{"series": "On fluorides and fluorinated surfaces, a metal atom takes 1 SCH₃ in exchange for the surface's halide", "what_changes": "the surface", "about": "These values are gathered from the members' own records, and the series may have further members that aren't given here. A pair of members is compared in the methods that have both. The methods disagree on it if two put it in opposite orders, each by more than any stated margin, and it's otherwise too close to tell if one is within that margin. Signs are counted likewise. A percentage is null where the mean size is within the margin. Agreement between methods doesn't show that they're right.", "quantities": [{"quantity": "the energy to take up the last ligand from its acid, in eV", "methods_and_checks": ["A model of a step in thermal atomic layer etching. Materials and reagents are varied systematically, so this pair needn't be a known or workable etch. Each value is the energy of its equation's right side less the left, so a large positive one is a very unfavourable step. What isn't in square brackets is a gas. Each gas is the one written molecule, though some would condense or form dimers, as those of Al and Ga do strongly. Plane-wave PAW DFT, with no zero-point terms. Learned potentials proposed the structures, r²SCAN+rVV10 converged them, and any other method is a single point on those. RPBE has no dispersion term, so can put a state that dispersion binds, as it does a large adsorbed molecule, far too high. This sort missed our check against the temperatures at which chlorosilanes and TiCl₄ begin to etch fluoride powders, which tests only an order. Over 17 cases, the energy of an atom's whole removal from one flat face in r²SCAN+rVV10 put 28 of 38 like pairs (74%) in the measured order, where the mark was 75% and chance gives 50%. Those cases rest on seven slabs, and no other ligand or sort of surface was tested. With two or more ligands on the atom, one search alone can miss a far lower form. "], "members": [{"member": "GaF₃(01-12) at its fivefold site", "note": "[surface] + CH₃SH → [Ga with 1 SCH₃] + HF.", "r²SCAN+rVV10": -0.38, "HSE06-D3(BJ)": -0.45, "rev-vdW-DF2": -0.46, "RPBE": 0.03, "ωB97M-V": -0.37}, {"member": "HfF₄(100)", "note": "[surface] + CH₃SH → [Hf with 1 SCH₃] + HF.", "r²SCAN+rVV10": 0.58, "HSE06-D3(BJ)": 0.42, "rev-vdW-DF2": 0.57, "RPBE": 0.88, "ωB97M-V": 0.63}, {"member": "InF₃(01-12)", "note": "[surface] + CH₃SH → [In with 1 SCH₃] + HF.", "r²SCAN+rVV10": -0.31, "HSE06-D3(BJ)": -0.49, "rev-vdW-DF2": -0.42, "RPBE": -0.06, "ωB97M-V": -0.28}, {"member": "LaF₃(0001)", "note": "[surface] + CH₃SH → [La with 1 SCH₃] + HF.", "r²SCAN+rVV10": 0.67, "HSE06-D3(BJ)": 0.42, "rev-vdW-DF2": 0.68, "RPBE": 0.99, "ωB97M-V": 0.64}, {"member": "LiF(100)", "note": "[surface] + CH₃SH → [Li with 1 SCH₃] + HF.", "r²SCAN+rVV10": 1.55, "HSE06-D3(BJ)": 1.22, "rev-vdW-DF2": 1.58, "RPBE": 1.77, "ωB97M-V": 1.51}, {"member": "MgF₂(110)", "note": "[surface] + CH₃SH → [Mg with 1 SCH₃] + HF.", "r²SCAN+rVV10": 1.31, "HSE06-D3(BJ)": 1.11, "rev-vdW-DF2": 1.31, "RPBE": 1.56, "ωB97M-V": 1.27}, {"member": "ScF₃(100) at its fivefold site", "note": "[surface] + CH₃SH → [Sc with 1 SCH₃] + HF. Its own record lists a doubt.", "r²SCAN+rVV10": 0.55, "HSE06-D3(BJ)": 0.49, "rev-vdW-DF2": 0.61, "RPBE": 0.96, "ωB97M-V": 0.54}, {"member": "SnF₄(001)", "note": "[surface] + CH₃SH → [Sn with 1 SCH₃] + HF.", "r²SCAN+rVV10": -0.44, "HSE06-D3(BJ)": -0.62, "rev-vdW-DF2": -0.54, "RPBE": -0.18, "ωB97M-V": -0.5}, {"member": "fluorinated monoclinic HfO₂(-111), with 18.3 F per nm²", "note": "[surface] + CH₃SH → [Hf with 1 SCH₃] + HF. It starts from a rebuilt surface, 1.19 eV below the prepared one in r²SCAN+rVV10, in which the Hf atom has already come out onto the surface, 6.3 Å from its site, and has 6 F as neighbours. An O and an F have also traded sites 8 Å from that atom, which gives 0.2 eV of that gain. With 1 SCH₃, 1 of the surface's own O has changed site. That state's energy includes this, on which the methods can differ much. With 1 SCH₃, the Hf atom has moved 6.5 Å from its place in the rebuilt surface. The whole face can rebuild to a lower form. Its own record lists a doubt.", "r²SCAN+rVV10": 0.5, "HSE06-D3(BJ)": 0.36, "rev-vdW-DF2": 0.7, "RPBE": 1.84, "ωB97M-V": 0.49}, {"member": "fluorinated monoclinic ZrO₂(-111), with 18.0 F per nm²", "note": "[surface] + CH₃SH → [Zr with 1 SCH₃] + HF. It starts from a rebuilt surface, 0.85 eV below the prepared one in r²SCAN+rVV10, in which the Zr atom has already come out onto the surface, 6.4 Å from its site, and has 6 F as neighbours. An O and an F have also traded sites 8 Å from that atom, which gives 0.2 eV of that gain. With 1 SCH₃, 1 of the surface's own O has changed site. That state's energy includes this, on which the methods can differ much. With 1 SCH₃, the Zr atom has moved 6.6 Å from its place in the rebuilt surface. The whole face can rebuild to a lower form. Its own record lists a doubt.", "r²SCAN+rVV10": 0.47, "HSE06-D3(BJ)": 0.23, "rev-vdW-DF2": 0.6, "RPBE": 1.75, "ωB97M-V": 0.42}, {"member": "fluorinated rutile SnO₂(110), with 9.3 F per nm²", "note": "[surface] + CH₃SH → [Sn with 1 SCH₃] + HF. In the surface with 1 SCH₃ on its Sn atom and 1 F fewer, the gap has all but closed in r²SCAN+rVV10, and the methods can differ much over that. Its own record lists a doubt.", "r²SCAN+rVV10": -0.08, "HSE06-D3(BJ)": -0.24, "rev-vdW-DF2": -0.32, "RPBE": 0.13}, {"member": "fluorinated wurtzite ZnO(10-10), with 11.9 F per nm²", "note": "[surface] + CH₃SH → [Zn with 1 SCH₃] + HF. The whole face can rebuild to a lower form.", "r²SCAN+rVV10": -0.66, "HSE06-D3(BJ)": -0.81, "rev-vdW-DF2": -0.7, "RPBE": -0.36, "ωB97M-V": -0.6}, {"member": "fluorinated α-Al₂O₃(0001), with 10.2 F per nm²", "note": "[surface] + CH₃SH → [Al with 1 SCH₃] + HF. It starts from a rebuilt surface, 0.97 eV below the prepared one in r²SCAN+rVV10, in which the Al atom has moved 5.5 Å and has 3 F and 3 O as neighbours. Its own record lists a doubt.", "r²SCAN+rVV10": 0.13, "HSE06-D3(BJ)": -0.12, "rev-vdW-DF2": 0.1, "ωB97M-V": 0.11}, {"member": "fluorinated α-Al₂O₃(0001), with 15.3 F per nm²", "note": "[surface] + CH₃SH → [Al with 1 SCH₃] + HF. Its own record lists a doubt.", "r²SCAN+rVV10": 1.68, "HSE06-D3(BJ)": 1.36, "rev-vdW-DF2": 1.57, "RPBE": 1.97, "ωB97M-V": 1.58}, {"member": "fluorinated β-Ga₂O₃(010), with 11.6 F per nm²", "note": "[surface] + CH₃SH → [Ga with 1 SCH₃] + HF. The whole face can rebuild to a lower form.", "r²SCAN+rVV10": -0.89, "HSE06-D3(BJ)": -1.1, "rev-vdW-DF2": -0.95, "RPBE": -0.54, "ωB97M-V": -0.86}, {"member": "α-AlF₃(01-12) at its fivefold site", "note": "[surface] + CH₃SH → [Al with 1 SCH₃] + HF.", "r²SCAN+rVV10": 0.73, "HSE06-D3(BJ)": 0.61, "rev-vdW-DF2": 0.67, "RPBE": 1.05, "ωB97M-V": 0.7}, {"member": "α-AlF₃(01-12) at its sixfold site", "note": "[surface] + CH₃SH → [Al with 1 SCH₃] + HF.", "r²SCAN+rVV10": 0.79, "HSE06-D3(BJ)": 0.67, "rev-vdW-DF2": 0.74, "RPBE": 1.1, "ωB97M-V": 0.77}, {"member": "α-AlF₃(01-12) with one added AlF₃ unit", "note": "[surface] + CH₃SH → [Al with 1 SCH₃] + HF.", "r²SCAN+rVV10": 0.63, "HSE06-D3(BJ)": 0.44, "rev-vdW-DF2": 0.54, "RPBE": 0.84, "ωB97M-V": 0.6}, {"member": "α-cristobalite SiO₂(101) with 4.9 F per nm²", "note": "[surface] + CH₃SH → [Si with 1 SCH₃] + HF.", "r²SCAN+rVV10": 0.84, "HSE06-D3(BJ)": 0.67, "rev-vdW-DF2": 0.74, "RPBE": 0.96, "ωB97M-V": 0.8}, {"member": "β-Si₃N₄(0001) with 6.0 F and 6.0 NH per nm²", "note": "[surface] + CH₃SH → [Si with 1 SCH₃] + HF. Its own record lists a doubt.", "r²SCAN+rVV10": 0.97, "HSE06-D3(BJ)": 0.73, "rev-vdW-DF2": 0.85, "RPBE": 1.17, "ωB97M-V": 0.91}]}, {"quantity": "the energy for the atom to leave with its ligands, in eV", "methods_and_checks": ["A model of a step in thermal atomic layer etching. Materials and reagents are varied systematically, so this pair needn't be a known or workable etch. Each value is the energy of its equation's right side less the left, so a large positive one is a very unfavourable step. What isn't in square brackets is a gas. Each gas is the one written molecule, though some would condense or form dimers, as those of Al and Ga do strongly. Plane-wave PAW DFT, with no zero-point terms. Learned potentials proposed the structures, r²SCAN+rVV10 converged them, and any other method is a single point on those. RPBE has no dispersion term, so can put a state that dispersion binds, as it does a large adsorbed molecule, far too high. This sort missed our check against the temperatures at which chlorosilanes and TiCl₄ begin to etch fluoride powders, which tests only an order. Over 17 cases, the energy of an atom's whole removal from one flat face in r²SCAN+rVV10 put 28 of 38 like pairs (74%) in the measured order, where the mark was 75% and chance gives 50%. Those cases rest on seven slabs, and no other ligand or sort of surface was tested. With two or more ligands on the atom, one search alone can miss a far lower form. "], "members": [{"member": "GaF₃(01-12) at its fivefold site", "note": "[Ga with 1 SCH₃] → [vacancy] + GaF₂(SCH₃). In r²SCAN+rVV10 the vacancy can heal by 1.1 eV.", "r²SCAN+rVV10": 4.84, "HSE06-D3(BJ)": 4.33, "rev-vdW-DF2": 3.87, "RPBE": 1.97, "ωB97M-V": 4.63}, {"member": "HfF₄(100)", "note": "[Hf with 1 SCH₃] → [vacancy] + HfF₃(SCH₃).", "r²SCAN+rVV10": 3.99, "HSE06-D3(BJ)": 3.66, "rev-vdW-DF2": 3.05, "RPBE": 0.92, "ωB97M-V": 4.0}, {"member": "InF₃(01-12)", "note": "[In with 1 SCH₃] → [vacancy] + InF₂(SCH₃).", "r²SCAN+rVV10": 4.66, "HSE06-D3(BJ)": 4.3, "rev-vdW-DF2": 3.73, "RPBE": 2.1, "ωB97M-V": 4.46}, {"member": "LaF₃(0001)", "note": "[La with 1 SCH₃] → [vacancy] + LaF₂(SCH₃).", "r²SCAN+rVV10": 6.58, "HSE06-D3(BJ)": 6.32, "rev-vdW-DF2": 5.62, "RPBE": 3.07, "ωB97M-V": 6.84}, {"member": "LiF(100)", "note": "[Li with 1 SCH₃] → [vacancy] + Li(SCH₃).", "r²SCAN+rVV10": 3.42, "HSE06-D3(BJ)": 3.73, "rev-vdW-DF2": 3.07, "RPBE": 2.28, "ωB97M-V": 3.36}, {"member": "MgF₂(110)", "note": "[Mg with 1 SCH₃] → [vacancy] + MgF(SCH₃). In r²SCAN+rVV10 the vacancy can heal by 1.0 eV.", "r²SCAN+rVV10": 5.6, "HSE06-D3(BJ)": 5.43, "rev-vdW-DF2": 4.82, "RPBE": 3.47, "ωB97M-V": 5.37}, {"member": "ScF₃(100) at its fivefold site", "note": "[Sc with 1 SCH₃] → [vacancy] + ScF₂(SCH₃). In r²SCAN+rVV10 the vacancy can heal by 0.5 eV. Its own record lists a doubt.", "r²SCAN+rVV10": 5.41, "HSE06-D3(BJ)": 5.89, "rev-vdW-DF2": 5.09, "RPBE": 4.53, "ωB97M-V": 5.51}, {"member": "SnF₄(001)", "note": "[Sn with 1 SCH₃] → [vacancy] + SnF₃(SCH₃).", "r²SCAN+rVV10": 4.66, "HSE06-D3(BJ)": 4.22, "rev-vdW-DF2": 3.42, "RPBE": 1.32, "ωB97M-V": 4.44}, {"member": "fluorinated monoclinic HfO₂(-111), with 18.3 F per nm²", "note": "[Hf with 1 SCH₃] → [vacancy] + HfF₃(SCH₃). It starts from a rebuilt surface, 1.19 eV below the prepared one in r²SCAN+rVV10, in which the Hf atom has already come out onto the surface, 6.3 Å from its site, and has 6 F as neighbours. An O and an F have also traded sites 8 Å from that atom, which gives 0.2 eV of that gain. With 1 SCH₃, 1 of the surface's own O has changed site. That state's energy includes this, on which the methods can differ much. With 1 SCH₃, the Hf atom has moved 6.5 Å from its place in the rebuilt surface. The whole face can rebuild to a lower form. Its own record lists a doubt.", "r²SCAN+rVV10": 3.19, "HSE06-D3(BJ)": 3.09, "rev-vdW-DF2": 2.42, "RPBE": 0.18, "ωB97M-V": 3.33}, {"member": "fluorinated monoclinic ZrO₂(-111), with 18.0 F per nm²", "note": "[Zr with 1 SCH₃] → [vacancy] + ZrF₃(SCH₃). It starts from a rebuilt surface, 0.85 eV below the prepared one in r²SCAN+rVV10, in which the Zr atom has already come out onto the surface, 6.4 Å from its site, and has 6 F as neighbours. An O and an F have also traded sites 8 Å from that atom, which gives 0.2 eV of that gain. With 1 SCH₃, 1 of the surface's own O has changed site. That state's energy includes this, on which the methods can differ much. With 1 SCH₃, the Zr atom has moved 6.6 Å from its place in the rebuilt surface. The whole face can rebuild to a lower form. Its own record lists a doubt.", "r²SCAN+rVV10": 3.11, "HSE06-D3(BJ)": 3.12, "rev-vdW-DF2": 2.44, "RPBE": 0.16, "ωB97M-V": 3.27}, {"member": "fluorinated rutile SnO₂(110), with 9.3 F per nm²", "note": "[Sn with 1 SCH₃] → [vacancy] + SnF₃(SCH₃). In the surface with 1 SCH₃ on its Sn atom and 1 F fewer, the gap has all but closed in r²SCAN+rVV10, and the methods can differ much over that. Its own record lists a doubt.", "r²SCAN+rVV10": 5.69, "HSE06-D3(BJ)": 5.52, "rev-vdW-DF2": 4.61, "RPBE": 2.22}, {"member": "fluorinated wurtzite ZnO(10-10), with 11.9 F per nm²", "note": "[Zn with 1 SCH₃] → [vacancy] + ZnF(SCH₃). Around the vacancy, 1 of the surface's own O has changed site. That state's energy includes this, on which the methods can differ much. The whole face can rebuild to a lower form.", "r²SCAN+rVV10": 3.14, "HSE06-D3(BJ)": 3.06, "rev-vdW-DF2": 2.64, "RPBE": 1.5, "ωB97M-V": 3.02}, {"member": "fluorinated α-Al₂O₃(0001), with 10.2 F per nm²", "note": "[Al with 1 SCH₃] → [vacancy] + AlF₂(SCH₃). It starts from a rebuilt surface, 0.97 eV below the prepared one in r²SCAN+rVV10, in which the Al atom has moved 5.5 Å and has 3 F and 3 O as neighbours. Its own record lists a doubt.", "r²SCAN+rVV10": 5.04, "HSE06-D3(BJ)": 5.04, "rev-vdW-DF2": 4.49, "RPBE": 3.14, "ωB97M-V": 4.92}, {"member": "fluorinated α-Al₂O₃(0001), with 15.3 F per nm²", "note": "[Al with 1 SCH₃] → [vacancy] + AlF₂(SCH₃). Its own record lists a doubt.", "r²SCAN+rVV10": 3.9, "HSE06-D3(BJ)": 3.87, "rev-vdW-DF2": 3.13, "RPBE": 1.15, "ωB97M-V": 3.82}, {"member": "fluorinated β-Ga₂O₃(010), with 11.6 F per nm²", "note": "[Ga with 1 SCH₃] → [vacancy] + GaF₂(SCH₃). In r²SCAN+rVV10 the vacancy can heal by 1.2 eV. The whole face can rebuild to a lower form.", "r²SCAN+rVV10": 5.56, "HSE06-D3(BJ)": 5.09, "rev-vdW-DF2": 4.6, "RPBE": 2.48, "ωB97M-V": 5.48}, {"member": "α-AlF₃(01-12) at its fivefold site", "note": "[Al with 1 SCH₃] → [vacancy] + AlF₂(SCH₃). In r²SCAN+rVV10 the vacancy can heal by 0.7 eV.", "r²SCAN+rVV10": 5.68, "HSE06-D3(BJ)": 5.25, "rev-vdW-DF2": 4.79, "RPBE": 2.86, "ωB97M-V": 5.49}, {"member": "α-AlF₃(01-12) at its sixfold site", "note": "[Al with 1 SCH₃] → [vacancy] + AlF₂(SCH₃). In r²SCAN+rVV10 the vacancy can heal by 0.8 eV.", "r²SCAN+rVV10": 5.69, "HSE06-D3(BJ)": 5.27, "rev-vdW-DF2": 4.78, "RPBE": 2.9, "ωB97M-V": 5.49}, {"member": "α-AlF₃(01-12) with one added AlF₃ unit", "note": "[Al with 1 SCH₃] → [vacancy] + AlF₂(SCH₃).", "r²SCAN+rVV10": 3.6, "HSE06-D3(BJ)": 3.38, "rev-vdW-DF2": 3.01, "RPBE": 1.65, "ωB97M-V": 3.45}], "agreement": {"margin": 0.03, "all methods but RPBE": {"on_each_member's_sign": {"agree": 18, "disagree": 0}, "on_each_pair's_order": {"agree": 129, "disagree": 16, "too_close_to_tell": 8}}, "all methods": {"on_each_member's_sign": {"agree": 18, "disagree": 0}, "on_each_pair's_order": {"agree": 111, "disagree": 36, "too_close_to_tell": 6}}, "HSE06-D3(BJ) against r²SCAN+rVV10": {"on_each_member's_sign": {"agree": 18, "disagree": 0}, "on_each_pair's_order": {"agree": 135, "disagree": 10, "too_close_to_tell": 8}, "mean_difference": -0.177, "mean_absolute_difference_as_percent_of_the_mean_size": 5.7, "mean_absolute_difference_in_changes_between_members_as_percent_of_their_mean_size": 23.9}, "rev-vdW-DF2 against r²SCAN+rVV10": {"on_each_member's_sign": {"agree": 18, "disagree": 0}, "on_each_pair's_order": {"agree": 134, "disagree": 10, "too_close_to_tell": 9}, "mean_difference": -0.788, "mean_absolute_difference_as_percent_of_the_mean_size": 16.9, "mean_absolute_difference_in_changes_between_members_as_percent_of_their_mean_size": 22.7}, "ωB97M-V against r²SCAN+rVV10": {"on_each_member's_sign": {"agree": 17, "disagree": 0}, "on_each_pair's_order": {"agree": 125, "disagree": 2, "too_close_to_tell": 9}, "mean_difference": -0.07, "mean_absolute_difference_as_percent_of_the_mean_size": 3.2, "mean_absolute_difference_in_changes_between_members_as_percent_of_their_mean_size": 13.5}, "RPBE against r²SCAN+rVV10": {"on_each_member's_sign": {"agree": 18, "disagree": 0}, "on_each_pair's_order": {"agree": 115, "disagree": 32, "too_close_to_tell": 6}, "mean_difference": -2.55, "mean_absolute_difference_as_percent_of_the_mean_size": 54.8, "mean_absolute_difference_in_changes_between_members_as_percent_of_their_mean_size": 69.2}}}, {"quantity": "the energy of the whole removal from this site, in eV", "methods_and_checks": ["A model of a step in thermal atomic layer etching. Materials and reagents are varied systematically, so this pair needn't be a known or workable etch. Each value is the energy of its equation's right side less the left, so a large positive one is a very unfavourable step. What isn't in square brackets is a gas. Each gas is the one written molecule, though some would condense or form dimers, as those of Al and Ga do strongly. Plane-wave PAW DFT, with no zero-point terms. Learned potentials proposed the structures, r²SCAN+rVV10 converged them, and any other method is a single point on those. RPBE has no dispersion term, so can put a state that dispersion binds, as it does a large adsorbed molecule, far too high. This sort missed our check against the temperatures at which chlorosilanes and TiCl₄ begin to etch fluoride powders, which tests only an order. Over 17 cases, the energy of an atom's whole removal from one flat face in r²SCAN+rVV10 put 28 of 38 like pairs (74%) in the measured order, where the mark was 75% and chance gives 50%. Those cases rest on seven slabs, and no other ligand or sort of surface was tested. With two or more ligands on the atom, one search alone can miss a far lower form. "], "members": [{"member": "GaF₃(01-12) at its fivefold site", "note": "[surface] + CH₃SH → [vacancy] + GaF₂(SCH₃) + HF. In r²SCAN+rVV10 the vacancy can heal by 1.1 eV.", "r²SCAN+rVV10": 4.45, "HSE06-D3(BJ)": 3.88, "rev-vdW-DF2": 3.41, "RPBE": 2.01, "ωB97M-V": 4.26}, {"member": "HfF₄(100)", "note": "[surface] + CH₃SH → [vacancy] + HfF₃(SCH₃) + HF.", "r²SCAN+rVV10": 4.57, "HSE06-D3(BJ)": 4.09, "rev-vdW-DF2": 3.62, "RPBE": 1.8, "ωB97M-V": 4.63}, {"member": "InF₃(01-12)", "note": "[surface] + CH₃SH → [vacancy] + InF₂(SCH₃) + HF.", "r²SCAN+rVV10": 4.35, "HSE06-D3(BJ)": 3.81, "rev-vdW-DF2": 3.31, "RPBE": 2.04, "ωB97M-V": 4.17}, {"member": "LaF₃(0001)", "note": "[surface] + CH₃SH → [vacancy] + LaF₂(SCH₃) + HF.", "r²SCAN+rVV10": 7.25, "HSE06-D3(BJ)": 6.74, "rev-vdW-DF2": 6.31, "RPBE": 4.06, "ωB97M-V": 7.48}, {"member": "LiF(100)", "note": "[surface] + CH₃SH → [vacancy] + Li(SCH₃) + HF.", "r²SCAN+rVV10": 4.97, "HSE06-D3(BJ)": 4.95, "rev-vdW-DF2": 4.65, "RPBE": 4.05, "ωB97M-V": 4.87}, {"member": "MgF₂(110)", "note": "[surface] + CH₃SH → [vacancy] + MgF(SCH₃) + HF. In r²SCAN+rVV10 the vacancy can heal by 1.0 eV.", "r²SCAN+rVV10": 6.91, "HSE06-D3(BJ)": 6.54, "rev-vdW-DF2": 6.13, "RPBE": 5.03, "ωB97M-V": 6.65}, {"member": "ScF₃(100) at its fivefold site", "note": "[surface] + CH₃SH → [vacancy] + ScF₂(SCH₃) + HF. In r²SCAN+rVV10 the vacancy can heal by 0.5 eV. Its own record lists a doubt.", "r²SCAN+rVV10": 5.96, "HSE06-D3(BJ)": 6.38, "rev-vdW-DF2": 5.7, "RPBE": 5.49, "ωB97M-V": 6.05}, {"member": "SnF₄(001)", "note": "[surface] + CH₃SH → [vacancy] + SnF₃(SCH₃) + HF.", "r²SCAN+rVV10": 4.22, "HSE06-D3(BJ)": 3.59, "rev-vdW-DF2": 2.88, "RPBE": 1.15, "ωB97M-V": 3.94}, {"member": "fluorinated monoclinic HfO₂(-111), with 18.3 F per nm²", "note": "[surface] + CH₃SH → [vacancy] + HfF₃(SCH₃) + HF. It starts from a rebuilt surface, 1.19 eV below the prepared one in r²SCAN+rVV10, in which the Hf atom has already come out onto the surface, 6.3 Å from its site, and has 6 F as neighbours. An O and an F have also traded sites 8 Å from that atom, which gives 0.2 eV of that gain. The whole face can rebuild to a lower form. Its own record lists a doubt.", "r²SCAN+rVV10": 3.7, "HSE06-D3(BJ)": 3.45, "rev-vdW-DF2": 3.12, "RPBE": 2.02, "ωB97M-V": 3.81}, {"member": "fluorinated monoclinic ZrO₂(-111), with 18.0 F per nm²", "note": "[surface] + CH₃SH → [vacancy] + ZrF₃(SCH₃) + HF. It starts from a rebuilt surface, 0.85 eV below the prepared one in r²SCAN+rVV10, in which the Zr atom has already come out onto the surface, 6.4 Å from its site, and has 6 F as neighbours. An O and an F have also traded sites 8 Å from that atom, which gives 0.2 eV of that gain. The whole face can rebuild to a lower form. Its own record lists a doubt.", "r²SCAN+rVV10": 3.58, "HSE06-D3(BJ)": 3.34, "rev-vdW-DF2": 3.04, "RPBE": 1.91, "ωB97M-V": 3.69}, {"member": "fluorinated rutile SnO₂(110), with 9.3 F per nm²", "note": "[surface] + CH₃SH → [vacancy] + SnF₃(SCH₃) + HF. Its own record lists a doubt.", "r²SCAN+rVV10": 5.61, "HSE06-D3(BJ)": 5.28, "rev-vdW-DF2": 4.29, "RPBE": 2.35, "ωB97M-V": 5.62}, {"member": "fluorinated wurtzite ZnO(10-10), with 11.9 F per nm²", "note": "[surface] + CH₃SH → [vacancy] + ZnF(SCH₃) + HF. Around the vacancy, 1 of the surface's own O has changed site. That state's energy includes this, on which the methods can differ much. The whole face can rebuild to a lower form.", "r²SCAN+rVV10": 2.48, "HSE06-D3(BJ)": 2.25, "rev-vdW-DF2": 1.94, "RPBE": 1.14, "ωB97M-V": 2.42}, {"member": "fluorinated α-Al₂O₃(0001), with 10.2 F per nm²", "note": "[surface] + CH₃SH → [vacancy] + AlF₂(SCH₃) + HF. It starts from a rebuilt surface, 0.97 eV below the prepared one in r²SCAN+rVV10, in which the Al atom has moved 5.5 Å and has 3 F and 3 O as neighbours. Its own record lists a doubt.", "r²SCAN+rVV10": 5.17, "HSE06-D3(BJ)": 4.92, "rev-vdW-DF2": 4.59, "RPBE": 3.54, "ωB97M-V": 5.03}, {"member": "fluorinated α-Al₂O₃(0001), with 15.3 F per nm²", "note": "[surface] + CH₃SH → [vacancy] + AlF₂(SCH₃) + HF. Its own record lists a doubt.", "r²SCAN+rVV10": 5.58, "HSE06-D3(BJ)": 5.23, "rev-vdW-DF2": 4.71, "RPBE": 3.12, "ωB97M-V": 5.4}, {"member": "fluorinated β-Ga₂O₃(010), with 11.6 F per nm²", "note": "[surface] + CH₃SH → [vacancy] + GaF₂(SCH₃) + HF. In r²SCAN+rVV10 the vacancy can heal by 1.2 eV. The whole face can rebuild to a lower form.", "r²SCAN+rVV10": 4.67, "HSE06-D3(BJ)": 4.0, "rev-vdW-DF2": 3.66, "RPBE": 1.93, "ωB97M-V": 4.62}, {"member": "α-AlF₃(01-12) at its fivefold site", "note": "[surface] + CH₃SH → [vacancy] + AlF₂(SCH₃) + HF. In r²SCAN+rVV10 the vacancy can heal by 0.7 eV.", "r²SCAN+rVV10": 6.41, "HSE06-D3(BJ)": 5.86, "rev-vdW-DF2": 5.46, "RPBE": 3.91, "ωB97M-V": 6.19}, {"member": "α-AlF₃(01-12) at its sixfold site", "note": "[surface] + CH₃SH → [vacancy] + AlF₂(SCH₃) + HF. In r²SCAN+rVV10 the vacancy can heal by 0.8 eV.", "r²SCAN+rVV10": 6.48, "HSE06-D3(BJ)": 5.93, "rev-vdW-DF2": 5.51, "RPBE": 3.99, "ωB97M-V": 6.25}, {"member": "α-AlF₃(01-12) with one added AlF₃ unit", "note": "[surface] + CH₃SH → [vacancy] + AlF₂(SCH₃) + HF.", "r²SCAN+rVV10": 4.23, "HSE06-D3(BJ)": 3.82, "rev-vdW-DF2": 3.55, "RPBE": 2.49, "ωB97M-V": 4.05}], "agreement": {"margin": 0.03, "all methods but RPBE": {"on_each_member's_sign": {"agree": 18, "disagree": 0}, "on_each_pair's_order": {"agree": 141, "disagree": 11, "too_close_to_tell": 1}}, "all methods": {"on_each_member's_sign": {"agree": 18, "disagree": 0}, "on_each_pair's_order": {"agree": 118, "disagree": 28, "too_close_to_tell": 7}}, "HSE06-D3(BJ) against r²SCAN+rVV10": {"on_each_member's_sign": {"agree": 18, "disagree": 0}, "on_each_pair's_order": {"agree": 146, "disagree": 3, "too_close_to_tell": 4}, "mean_difference": -0.363, "mean_absolute_difference_as_percent_of_the_mean_size": 8.1, "mean_absolute_difference_in_changes_between_members_as_percent_of_their_mean_size": 18.6}, "rev-vdW-DF2 against r²SCAN+rVV10": {"on_each_member's_sign": {"agree": 18, "disagree": 0}, "on_each_pair's_order": {"agree": 142, "disagree": 9, "too_close_to_tell": 2}, "mean_difference": -0.817, "mean_absolute_difference_as_percent_of_the_mean_size": 16.2, "mean_absolute_difference_in_changes_between_members_as_percent_of_their_mean_size": 24.1}, "ωB97M-V against r²SCAN+rVV10": {"on_each_member's_sign": {"agree": 18, "disagree": 0}, "on_each_pair's_order": {"agree": 150, "disagree": 0, "too_close_to_tell": 3}, "mean_difference": -0.0811, "mean_absolute_difference_as_percent_of_the_mean_size": 3.0, "mean_absolute_difference_in_changes_between_members_as_percent_of_their_mean_size": 11.9}, "RPBE against r²SCAN+rVV10": {"on_each_member's_sign": {"agree": 18, "disagree": 0}, "on_each_pair's_order": {"agree": 119, "disagree": 26, "too_close_to_tell": 8}, "mean_difference": -2.14, "mean_absolute_difference_as_percent_of_the_mean_size": 42.6, "mean_absolute_difference_in_changes_between_members_as_percent_of_their_mean_size": 61.5}}}, {"quantity": "the energy of the whole removal from the bulk crystal, in eV", "methods_and_checks": ["A model of a step in thermal atomic layer etching. Materials and reagents are varied systematically, so this pair needn't be a known or workable etch. Each value is the energy of its equation's right side less the left, so a large positive one is a very unfavourable step. What isn't in square brackets is a gas. Each gas is the one written molecule, though some would condense or form dimers, as those of Al and Ga do strongly. Plane-wave PAW DFT, with no zero-point terms. Learned potentials proposed the structures, r²SCAN+rVV10 converged them, and any other method is a single point on those. RPBE has no dispersion term, so can put a state that dispersion binds, as it does a large adsorbed molecule, far too high. This sort missed our check against the temperatures at which chlorosilanes and TiCl₄ begin to etch fluoride powders, which tests only an order. Over 17 cases, the energy of an atom's whole removal from one flat face in r²SCAN+rVV10 put 28 of 38 like pairs (74%) in the measured order, where the mark was 75% and chance gives 50%. Those cases rest on seven slabs, and no other ligand or sort of surface was tested. With two or more ligands on the atom, one search alone can miss a far lower form. "], "members": [{"member": "GaF₃(01-12) at its fivefold site", "note": "[Ga's share of the crystal] + CH₃SH → GaF₂(SCH₃) + HF. It doesn't depend on the face.", "r²SCAN+rVV10": 2.62, "HSE06-D3(BJ)": 2.18, "rev-vdW-DF2": 1.89, "RPBE": 0.86, "ωB97M-V": 2.47}, {"member": "HfF₄(100)", "note": "[Hf's share of the crystal] + CH₃SH → HfF₃(SCH₃) + HF. It doesn't depend on the face.", "r²SCAN+rVV10": 3.65, "HSE06-D3(BJ)": 3.24, "rev-vdW-DF2": 2.91, "RPBE": 1.48, "ωB97M-V": 3.72}, {"member": "InF₃(01-12)", "note": "[In's share of the crystal] + CH₃SH → InF₂(SCH₃) + HF. It doesn't depend on the face.", "r²SCAN+rVV10": 3.16, "HSE06-D3(BJ)": 2.73, "rev-vdW-DF2": 2.4, "RPBE": 1.49, "ωB97M-V": 3.01}, {"member": "LaF₃(0001)", "note": "[La's share of the crystal] + CH₃SH → LaF₂(SCH₃) + HF. It doesn't depend on the face.", "r²SCAN+rVV10": 5.52, "HSE06-D3(BJ)": 5.28, "rev-vdW-DF2": 4.92, "RPBE": 3.4, "ωB97M-V": 5.71}, {"member": "LiF(100)", "note": "[Li's share of the crystal] + CH₃SH → Li(SCH₃) + HF. It doesn't depend on the face.", "r²SCAN+rVV10": 3.81, "HSE06-D3(BJ)": 3.85, "rev-vdW-DF2": 3.59, "RPBE": 3.14, "ωB97M-V": 3.73}, {"member": "MgF₂(110)", "note": "[Mg's share of the crystal] + CH₃SH → MgF(SCH₃) + HF. It doesn't depend on the face.", "r²SCAN+rVV10": 5.08, "HSE06-D3(BJ)": 4.83, "rev-vdW-DF2": 4.52, "RPBE": 3.7, "ωB97M-V": 4.87}, {"member": "ScF₃(100) at its fivefold site", "note": "[Sc's share of the crystal] + CH₃SH → ScF₂(SCH₃) + HF. It doesn't depend on the face. Its own record lists a doubt.", "r²SCAN+rVV10": 4.68, "HSE06-D3(BJ)": 4.55, "rev-vdW-DF2": 4.19, "RPBE": 3.4, "ωB97M-V": 4.75}, {"member": "SnF₄(001)", "note": "[Sn's share of the crystal] + CH₃SH → SnF₃(SCH₃) + HF. It doesn't depend on the face.", "r²SCAN+rVV10": 1.79, "HSE06-D3(BJ)": 1.29, "rev-vdW-DF2": 1.07, "RPBE": -0.03, "ωB97M-V": 1.6}, {"member": "α-AlF₃(01-12) at its fivefold site", "note": "[Al's share of the crystal] + CH₃SH → AlF₂(SCH₃) + HF. It doesn't depend on the face.", "r²SCAN+rVV10": 4.15, "HSE06-D3(BJ)": 3.77, "rev-vdW-DF2": 3.53, "RPBE": 2.49, "ωB97M-V": 3.98}, {"member": "α-AlF₃(01-12) at its sixfold site", "note": "[Al's share of the crystal] + CH₃SH → AlF₂(SCH₃) + HF. It doesn't depend on the face.", "r²SCAN+rVV10": 4.15, "HSE06-D3(BJ)": 3.77, "rev-vdW-DF2": 3.53, "RPBE": 2.49, "ωB97M-V": 3.98}, {"member": "α-AlF₃(01-12) with one added AlF₃ unit", "note": "[Al's share of the crystal] + CH₃SH → AlF₂(SCH₃) + HF. It doesn't depend on the face.", "r²SCAN+rVV10": 4.15, "HSE06-D3(BJ)": 3.77, "rev-vdW-DF2": 3.53, "RPBE": 2.49, "ωB97M-V": 3.98}], "agreement": {"margin": 0.03, "all methods but RPBE": {"on_each_member's_sign": {"agree": 11, "disagree": 0}, "on_each_pair's_order": {"agree": 48, "disagree": 3, "too_close_to_tell": 4}}, "all methods": {"on_each_member's_sign": {"agree": 10, "disagree": 0, "too_close_to_tell": 1}, "on_each_pair's_order": {"agree": 45, "disagree": 4, "too_close_to_tell": 6}}, "HSE06-D3(BJ) against r²SCAN+rVV10": {"on_each_member's_sign": {"agree": 11, "disagree": 0}, "on_each_pair's_order": {"agree": 49, "disagree": 3, "too_close_to_tell": 3}, "mean_difference": -0.318, "mean_absolute_difference_as_percent_of_the_mean_size": 8.4, "mean_absolute_difference_in_changes_between_members_as_percent_of_their_mean_size": 14.0}, "rev-vdW-DF2 against r²SCAN+rVV10": {"on_each_member's_sign": {"agree": 11, "disagree": 0}, "on_each_pair's_order": {"agree": 49, "disagree": 3, "too_close_to_tell": 3}, "mean_difference": -0.607, "mean_absolute_difference_as_percent_of_the_mean_size": 15.6, "mean_absolute_difference_in_changes_between_members_as_percent_of_their_mean_size": 12.9}, "ωB97M-V against r²SCAN+rVV10": {"on_each_member's_sign": {"agree": 11, "disagree": 0}, "on_each_pair's_order": {"agree": 51, "disagree": 0, "too_close_to_tell": 4}, "mean_difference": -0.0873, "mean_absolute_difference_as_percent_of_the_mean_size": 3.8, "mean_absolute_difference_in_changes_between_members_as_percent_of_their_mean_size": 11.5}, "RPBE against r²SCAN+rVV10": {"on_each_member's_sign": {"agree": 10, "disagree": 0, "too_close_to_tell": 1}, "on_each_pair's_order": {"agree": 46, "disagree": 4, "too_close_to_tell": 5}, "mean_difference": -1.62, "mean_absolute_difference_as_percent_of_the_mean_size": 41.7, "mean_absolute_difference_in_changes_between_members_as_percent_of_their_mean_size": 36.0}}}]}